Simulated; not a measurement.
{"formula": "Dy3Ru4Al12", "space_group": "P6_3/mmc", "property": "Bader charges", "method": {"name": "r²SCAN, with Bader's analysis of the density", "program": "our DFT code", "known_error": "In our tests on ten compounds of lanthanides with 4f in the core, our DFT code's charge on the lanthanide was 0.03 to 0.08 e higher than VASP's, and no other element's differed by more."}, "notes": ["Sites are numbered by element in the order of the structure's list, and are given only where an element's atoms differ by 0.05 e or more.", "A Bader charge is not an oxidation state: in a salt it's usually smaller, and in an alloy it also counts how the atoms share the space.", "Our own script averages the atoms' charges, and gives any maximum of the density on a bond between two like atoms of a non-metal or metalloid to those atoms.", "Electrons between the atoms, as in an electride, count as an atom's unless the density has a maximum there.", "The remaining notes are on the crystal's structure and ground state.", "Dy is calculated as trivalent, with its 4f electrons held in the core, so their moment and levels are left out. Its PAW file is pslibrary's, regenerated with an added f projector that was set by agreement with VASP."], "caution": "The crystal's structure or ground state is in some doubt; see the notes after the results.", "structure": {"cell": {"a": 8.762, "c": 9.501}, "sites": [["Dy", "6h", 0.1934, 0.3868, 0.25], ["Ru", "2a", 0, 0, 0], ["Ru", "6g", 0.5, 0, 0], ["Al", "2b", 0, 0, 0.25], ["Al", "4f", "1/3", "2/3", 0.0092], ["Al", "6h", 0.561, 0.122, 0.25], ["Al", "12k", 0.1623, 0.3246, 0.5769]], "relaxed_in": "r²SCAN", "starting_structure": "a calculated one from the Materials Project"}, "values": {"mean_charges_e": {"Dy": 1.4, "Ru": -4.53, "Al": 1.16}, "charges_of_unlike_sites_e": {"Ru1": -4.81, "Ru2": -4.44, "Al1": 1.11, "Al2": 1.35, "Al3": 0.83, "Al4": 1.27}, "mean_basin_volumes_Å3": {"Dy": 17.0, "Ru": 35.2, "Al": 10.3}}, "ground_state": {"method": "r²SCAN", "program": "our DFT code", "energy_above_hull_meV_per_atom": 0, "magnetic_order_without_4f_moments": "ferromagnetic", "kind_of_order_is_decided_in_this_method": false}, "notes_on_the_results": {"notes": ["The remaining notes are on the crystal's structure and ground state.", "The magnetic order is undecided, since the lowest states are too close to rank with confidence. DFT often gives a metal weak moments, outside its 4f shells, that the real one lacks, so this one's may not be real. In the real crystal, ordered 4f spins can induce such weak moments, and set their order."]}, "run_times": {"this_property": ["Our DFT code, r²SCAN single point with Bader charges (38 atoms, 6×6×6 k-mesh, spin-polarised): 2.1 min on 16 vCPUs (AMD EPYC)."]}}